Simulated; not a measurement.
{"title": "AsH₃(g) → AsH₂* + H*, at neighbouring atoms of two dimers in one row (bare Si and bare Si) on otherwise H-covered Si(001)-2×1", "sort": "dissociative adsorption", "process": "epitaxy on Si from the vapour, or its doping, pretreatment or contamination", "equation": "AsH₃(g) → AsH₂* + H*", "surface": "H-covered Si(001)-2×1: rows of dimers, eight to a cell. Each dangling bond bears H, except at the reacting site. The site is neighbouring atoms of two dimers in one row (Si and Si), which are bare. What it costs to uncover a site isn't counted. In the equation, * marks a group on the surface.", "molecules": ["arsine"], "series": [{"series": "dissociative adsorption, as the cover of the other sites changes (reaction: AsH₃(g) → AsH₂* + H*; crystal: Si; face: (001)-2×1; at neighbouring atoms of two dimers in one row (bare Si and bare Si))", "what_changes": "the cover of the other sites", "here": "H"}, {"series": "dissociative adsorption, as the site changes (reaction: AsH₃(g) → AsH₂* + H*; crystal: Si; face: (001)-2×1; cover of the other sites: H)", "what_changes": "the site", "here": "at neighbouring atoms of two dimers in one row (bare Si and bare Si)"}, {"series": "dissociative adsorption, as the reaction changes (crystal: Si; face: (001)-2×1; cover of the other sites: H; at neighbouring atoms of two dimers in one row (bare Si and bare Si))", "what_changes": "the reaction", "here": "AsH₃(g) → AsH₂* + H*"}], "method": {"slab": "The slab has 7 atomic layers, and was built at the bulk's r²SCAN+rVV10 lattice constants. Its lowest two layers are held, as is the underside's ending of H. The top's reconstruction and cover were chosen, and weren't tested against others. For this record DFT relaxed all but the 64 held atoms of the slab's 158 (Si₁₁₂H₄₆), in a periodic cell of 15.37 by 15.37 Å at 90° (2.36 nm²) that is 25 Å high.", "dft": "Plane-wave PAW DFT in our DFT code, with a cutoff of 510 eV (around which the plane waves fade out), the single k-point (0.25, 0.25), Gaussian smearing of 0.02 eV and a dipole correction. Each gas is one molecule in a box, at the same cutoff. Structures were converged on r²SCAN+rVV10's own forces, to 0.03 eV/Å unless a doubt says otherwise, by our optimiser, in which a learned potential only chooses the next point. Each energy is then a single point with a search for lower electronic states, magnetic ones included. The values in HSE06-D3(BJ), rev-vdW-DF2, RPBE and ωB97M-V are such single points on r²SCAN+rVV10's structures, and not those methods' own minima or saddles. RPBE has no dispersion term, so can put a state that dispersion binds, as it does a large adsorbed molecule, far too high.", "search": "Paths were searched with the potential PET-MAD (PET-MAD-S 1.6, learned from r²SCAN without spin), with D3(BJ) added. From 2 choices of reacting atoms it relaxed 99 poses with the bonds half made, tried to climb from 6 of them to saddles, and drove the bonds from 10 other starts, and found 10 paths, repeats included. 2 of the lowest paths were then tried in DFT. The record gives one that runs downhill from the gas if there is one, and otherwise the lowest, preferring those without side reactions. A lower path, or another reaction altogether, may exist. Any barrier between the gas and the path's start wasn't searched for in DFT.", "zero_point_terms": "They are harmonic, from the vibrations of 13 atoms at and around the reacting bonds, with all the others held. Each is for r²SCAN+rVV10's own states, and needn't suit a method whose value is between others."}, "known_errors": ["This sort of step missed our check against measurements. Against 3 measured activation energies of hydrides' and HCl's sticking on Si(001) and Ge(001), with zero-point terms added and the lowest of our mechanisms for each, r²SCAN+rVV10 was off by 0.33 eV on average (98% of their mean size), and too low in each. On the same structures the error was 0.26 eV (77%) in HSE06-D3(BJ), 0.21 eV (62%) in rev-vdW-DF2, 0.19 eV (57%) in RPBE. An apparent activation energy of sticking is only a rough measure of the saddle's energy from the gas.", "In 94 random steps of this kind, a second search with two to four times the tries found a path more than 0.1 eV lower, or one with no barrier, in 6, where barriers averaged 1.0 eV. Six slower ones hadn't ended, and neither search can find a mechanism that wasn't among its routes.", "On our structures, mostly of non-metals, VASP's single points repeated 133 of r²SCAN+rVV10's barriers to 0.008 eV on average (1% of their mean size), and 159 reaction energies to 0.012 eV (1%). A finer k-mesh moved such values by under 0.01 eV on average (under 1%), and by 0.17 eV at most.", "Energies are electronic ones, extrapolated to no smearing, with no zero-point, thermal or entropy terms and no spin–orbit coupling. They hold for this slab and coverage, and the slab's size wasn't varied for this case."], "reacting_bonds": {"site_and_mechanism": "AsH₂ goes to a surface Si atom and H to the other", "bonds_to_form": ["As159–Si15", "H160–Si11"], "bonds_to_break": ["As159–H160"]}, "outcome": "No barrier was found along this path. DFT followed it downhill to the reacted state. It starts 0.10 eV below the reactants apart, with the gas's nearest atom 3.1 Å from one of the surface's. The gas can also stay whole, as the adsorbed complex, and the barrier from that is unknown.", "values": [{"quantity": "barrier from the path's start to its end", "definition": "No saddle was found, in r²SCAN+rVV10. The other methods didn't test that.", "eV": {"r²SCAN+rVV10": 0.0}}, {"quantity": "adsorption energy", "definition": "The energy of the adsorbed complex less that of the reactants apart. It's negative where the gas binds, before it reacts. Only places near the reacting sites were searched.", "eV": {"r²SCAN+rVV10": -0.67, "HSE06-D3(BJ)": -0.89, "rev-vdW-DF2": -0.76, "RPBE": -0.34, "ωB97M-V": -0.96}, "agreement": "The slab's 4 methods with dispersion agree on the sign, and span 0.29 eV, or 43% of r²SCAN+rVV10's value. RPBE, without dispersion, has the same sign as r²SCAN+rVV10.", "zero_point_term_to_add_eV": {"r²SCAN+rVV10": 0.07}}, {"quantity": "reaction energy", "definition": "The energy of the path's end less that of the reactants apart. It's negative where the step releases energy. The product is the minimum in which this path ends, and may not be the lowest.", "eV": {"r²SCAN+rVV10": -2.72, "HSE06-D3(BJ)": -2.85, "rev-vdW-DF2": -2.69, "RPBE": -2.27, "ωB97M-V": -3.07}, "agreement": "The slab's 4 methods with dispersion agree on the sign, and span 0.38 eV, or 14% of r²SCAN+rVV10's value. RPBE, without dispersion, has the same sign as r²SCAN+rVV10.", "zero_point_term_to_add_eV": {"r²SCAN+rVV10": 0.06}}], "states": {"about": "All of these are r²SCAN+rVV10's, unless a key names another method. An atom's number is its place in the cell, and a bonded neighbour is any atom within about 1.3 times the sum of the covalent radii, which at a saddle can be a mere contact. Energies count from the surface before the step, with any arriving gas far away. Stiff vibrations are the harmonic ones above 1300 cm⁻¹, of the atoms around the reacting bonds alone. Bader's charges are left out where their basins were doubtful, and on a slab with covalent bonds between like atoms, where their signs can mislead. Löwdin's are on another scale, and are too positive by the electrons that their orbitals miss, as their mean shows. Atoms' moments are Hirshfeld's. A slab's gap and edges are those of the whole thin slab at its k-points, surface states and underside included, so they aren't the material's own. Those points omit Γ, so they can overstate even the slab's gap, and serve only to compare states. Where a molecule has no bound empty level, its LUMO is a state of its box. The dipole is the whole cell's, and is positive where its positive end is on top.", "in_order": [{"state": "the surface before the step", "is": "a minimum", "stiff_vibrations_per_cm": [2157, 2160], "bonded_neighbours_Å": {"Si11": "Si27 2.34, Si23 2.34, Si12 2.40", "Si15": "Si31 2.34, Si27 2.34, Si16 2.40"}, "loewdin_charges_e": {"Si11": 0.03, "Si15": 0.02, "mean of all atoms": 0.04}, "moments_muB": {"cell": 0.0, "Si15": -0.57, "Si11": 0.57}, "gap_eV": {"r²SCAN+rVV10": 1.24, "HSE06-D3(BJ)": 1.55}, "band_edges_from_the_vacuum_eV": {"r²SCAN+rVV10": {"highest_filled": -5.13, "lowest_empty": -3.89}, "HSE06-D3(BJ)": {"highest_filled": -5.3, "lowest_empty": -3.74}}, "dipole_e_Å": 0.19}, {"state": "the arriving gas", "is": "a molecule of AsH₃", "lengths_Å": {"As159–H160": 1.52}, "stiff_vibrations_per_cm": [2189, 2204, 2204], "bonded_neighbours_Å": {"As159": "H162 1.52, H161 1.52, H160 1.52", "H160": "As159 1.52"}, "loewdin_charges_e": {"As159": 0.09, "H160": 0.03, "mean of all atoms": 0.04}, "homo_lumo_gap_eV": {"r²SCAN+rVV10": 6.79, "HSE06-D3(BJ)": 6.85}}, {"state": "the adsorbed complex", "is": "a minimum off the path, the lowest that was found with the gas whole, which may lie at another site", "energy_eV": -0.67, "lengths_Å": {"As159–H160": 1.5, "As159–Si11": 2.42, "As159–Si27": 3.74}, "stiff_vibrations_per_cm": [2126, 2134, 2242, 2270, 2299], "bonded_neighbours_Å": {"Si11": "Si23 2.35, Si27 2.35, Si12 2.40, As159 2.42", "Si27": "Si43 2.34, Si11 2.35, Si42 2.38, Si15 2.38", "As159": "H162 1.49, H161 1.50, H160 1.50, Si11 2.42", "H160": "As159 1.50"}, "loewdin_charges_e": {"Si11": 0.1, "Si27": 0.04, "As159": 0.45, "H160": 0.06, "mean of all atoms": 0.04}, "gap_eV": {"r²SCAN+rVV10": 1.41, "HSE06-D3(BJ)": 1.81}, "dipole_e_Å": 0.7, "other_bonds_since_the_reactants": "Si11–As159 formed"}, {"state": "the path's start", "is": "no minimum, but the point from which DFT's free relaxation began, as the potential's search placed it", "energy_eV": -0.1, "lengths_Å": {"As159–Si15": 5.89, "H160–Si11": 3.14, "As159–H160": 1.52}}, {"state": "the path's end", "is": "a minimum", "energy_eV": -2.72, "lengths_Å": {"As159–Si15": 2.38, "H160–Si11": 1.49, "As159–H160": 4.09}, "stiff_vibrations_per_cm": [2150, 2151, 2152, 2158, 2165], "bonded_neighbours_Å": {"Si11": "H160 1.49, Si23 2.36, Si27 2.36, Si12 2.41", "Si15": "Si27 2.36, Si31 2.36, Si16 2.41, As159 2.38", "As159": "H162 1.52, H161 1.52, Si15 2.38", "H160": "Si11 1.49"}, "loewdin_charges_e": {"Si11": 0.15, "Si15": 0.11, "As159": 0.02, "H160": -0.05, "mean of all atoms": 0.04}, "gap_eV": {"r²SCAN+rVV10": 1.97, "HSE06-D3(BJ)": 2.43}, "dipole_e_Å": 0.19}]}, "structures": {"about": "Positions in Å of the reacting groups and the atoms that hold them, with the vacuum along +z. The slab is periodic in its plane, so two bonded atoms may be printed a cell apart. The minima and saddles are r²SCAN+rVV10's.", "the path's start": "Si11 8.42 7.68 14.94; Si12 10.82 7.68 14.99; Si15 8.42 11.54 14.93; Si16 10.82 11.53 14.99; Si23 7.79 5.76 13.76; Si27 7.77 9.60 13.79; Si31 7.79 13.46 13.76; As159 7.01 7.90 19.34; H160 7.43 7.58 17.92; H161 5.78 8.64 18.85; H162 6.23 6.60 19.45", "the path's end": "Si11 8.40 7.69 14.99; Si12 10.81 7.69 14.99; Si15 8.40 11.53 14.99; Si16 10.81 11.53 14.98; Si23 7.80 5.77 13.77; Si27 7.80 9.61 13.76; Si31 7.80 13.45 13.76; As159 7.63 11.68 17.24; H160 7.87 7.68 16.38; H161 6.20 11.35 16.83; H162 7.93 10.21 17.50"}, "run_times": ["relaxations with the learned potential PET-MAD and D3(BJ) (158 atoms): 51 s on 8 vCPUs (AMD EPYC).", "r²SCAN+rVV10 relaxation in our DFT code, with the learned potential PET-MAD choosing the steps, 8 runs (158 to 162 atoms): 43 to 1,014 s each on 16 vCPUs (AMD EPYC, Intel Xeon).", "r²SCAN+rVV10 single point in our DFT code, with a search for lower electronic states, 10 runs (158 to 162 atoms): 160 to 325 s each on 16 vCPUs (AMD EPYC, Intel Xeon).", "search for the step's paths with the learned potential PET-MAD and D3(BJ) (162 atoms): 2,756 s on 16 vCPUs (AMD EPYC).", "r²SCAN+rVV10 relaxation of a molecule in our DFT code, with the learned potential PET-MAD choosing the steps (4 atoms): 14 s on 8 vCPUs (AMD EPYC).", "r²SCAN+rVV10 single point of a molecule in our DFT code, with a search for lower electronic states (4 atoms): 15 s on 8 vCPUs (AMD EPYC).", "r²SCAN+rVV10 search for saddles and their ends in our DFT code, with the learned potential PET-MAD choosing the steps (162 atoms): 14,536 s on 16 vCPUs (AMD EPYC).", "rev-vdW-DF2 single point of a molecule in our DFT code, with a search for lower electronic states (4 atoms): 11 s on 8 vCPUs (AMD EPYC).", "RPBE single point of a molecule in our DFT code, with a search for lower electronic states (4 atoms): 7 s on 8 vCPUs (AMD EPYC).", "HSE06-D3(BJ) single point of a molecule in our DFT code, with a search for lower electronic states (4 atoms): 12 s on 8 vCPUs (AMD EPYC).", "ωB97M-V single point of a molecule in our DFT code, with a search for lower electronic states (4 atoms): 36 s on 8 vCPUs (AMD EPYC).", "rev-vdW-DF2 single point in our DFT code, with a search for lower electronic states (158 atoms): 177 s on 16 vCPUs (AMD EPYC).", "RPBE single point in our DFT code, with a search for lower electronic states (158 atoms): 117 s on 16 vCPUs (AMD EPYC).", "HSE06-D3(BJ) single point in our DFT code, with a search for lower electronic states (158 atoms): 20 s on one H200.", "ωB97M-V single point in our DFT code, with a search for lower electronic states (158 atoms): 78 s on one H200.", "rev-vdW-DF2 single points on 2 structures in our DFT code, with a search for lower electronic states (162 atoms): 219 s on 16 vCPUs (AMD EPYC).", "RPBE single points on 2 structures in our DFT code, with a search for lower electronic states (162 atoms): 170 s on 16 vCPUs (AMD EPYC).", "HSE06-D3(BJ) single points on 2 structures in our DFT code, with a search for lower electronic states (162 atoms): 45 s on one H200.", "ωB97M-V single points on 2 structures in our DFT code, with a search for lower electronic states (162 atoms): 139 s on one H200.", "r²SCAN+rVV10 force constants by finite differences in our DFT code, 3 runs (158 to 162 atoms): 1,405 to 2,165 s each on 16 vCPUs (AMD EPYC).", "r²SCAN+rVV10 force constants by finite differences in our DFT code (4 atoms): 38 s on 8 vCPUs (AMD EPYC)."]}